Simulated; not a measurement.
{"series": "A free film of tetragonal (P4₂/nmc) Hf0.5Zr0.5O2 with (112) faces, 8 layers of cations thick, at its crystal's own lattice, with both faces ended alike", "what_changes": "the ending", "about": "These values are gathered from the members' own records, and the series may have further members that aren't given here. A pair of members is compared in the methods that have both. The methods disagree on it if two put it in opposite orders, each by more than any stated margin, and it's otherwise too close to tell if one is within that margin. Signs are counted likewise. A percentage is null where the mean size is within the margin. Agreement between methods doesn't show that they're right.", "quantities": [{"quantity": "the film's gap, in eV", "methods_and_checks": [{"for": ["bare"], "about": "Single points, in VASP unless another code is named, on r²SCAN+rVV10 structures that the learned potential PET-MAD searched, at 0 K with static nuclei. One-shot HSE06 is HSE06's energy and levels on r²SCAN+rVV10's orbitals, without self-consistency. The crystals' ionisation energies in HSE06, one-shot or self-consistent, against 9 from photoemission on oxides and GaN: 7% off on average (our mark is 10%), and 3 are too large in size; the changes between them are 71% off (mark 50%), and 24 of 27 go the right way. This missed our marks. A search with twice the effort, from another seed, found a lower form, by over 0.02 J/m², in 0 of 40 bare films that keep their phase. The largest gain was 0.00 J/m², or 0% of their mean surface energy. The records give the forms so found, but a film with no such start may have missed as much. One-shot gaps are wider than self-consistent ones by 10% in TiO2, 32% in CeO2, and within 5% of them in our other compounds that had both."}, {"for": ["1 × (H2O taken up) on each face", "2 × (H2O taken up) on each face", "3 × (H2O taken up) on each face", "4 × (H2O taken up) on each face", "5 × (H2O taken up) on each face", "1 × (HF taken up) on each face", "3 × (HF taken up) on each face", "1 × (HCl taken up) on each face", "3 × (HCl taken up) on each face", "1 × (NH3 taken up) on each face", "3 × (NH3 taken up) on each face", "1 × (O replaced by NH) on each face", "3 × (O replaced by NH) on each face"], "about": "Single points, in VASP unless another code is named, on r²SCAN+rVV10 structures that the learned potential PET-MAD searched, at 0 K with static nuclei. One-shot HSE06 is HSE06's energy and levels on r²SCAN+rVV10's orbitals, without self-consistency. The crystals' ionisation energies in HSE06, one-shot or self-consistent, against 9 from photoemission on oxides and GaN: 7% off on average (our mark is 10%), and 3 are too large in size; the changes between them are 71% off (mark 50%), and 24 of 27 go the right way. This missed our marks. A search with twice the effort, from another seed, found a lower form, by over 0.02 J/m², in 3 of 34 films with an ending or moved ions that keep their phase. The largest gain was 0.09 J/m², or 8% of their mean surface energy. The records give the forms so found, but a film with no such start may have missed as much. With hydrogen on the faces, the levels depend on which of several nearly tied arrangements is lowest. In 33 of our first 94 watered films with several forms, those within 0.1 eV of each other differed by over 0.5 eV in the vacuum's step, and by up to 1.9 eV, or 30% of an ionisation energy. One-shot gaps are wider than self-consistent ones by 10% in TiO2, 32% in CeO2, and within 5% of them in our other compounds that had both."}, {"for": ["1 × (O replaced by 2 F) on each face", "2 × (O replaced by 2 F) on each face", "3 × (O replaced by 2 F) on each face", "1 × (O replaced by 2 Cl) on each face", "1 × (3 O replaced by 2 N) on each face", "1 × (O added as a peroxide) on each face", "3 × (O added as a peroxide) on each face"], "about": "Single points, in VASP unless another code is named, on r²SCAN+rVV10 structures that the learned potential PET-MAD searched, at 0 K with static nuclei. One-shot HSE06 is HSE06's energy and levels on r²SCAN+rVV10's orbitals, without self-consistency. The crystals' ionisation energies in HSE06, one-shot or self-consistent, against 9 from photoemission on oxides and GaN: 7% off on average (our mark is 10%), and 3 are too large in size; the changes between them are 71% off (mark 50%), and 24 of 27 go the right way. This missed our marks. A search with twice the effort, from another seed, found a lower form, by over 0.02 J/m², in 3 of 34 films with an ending or moved ions that keep their phase. The largest gain was 0.09 J/m², or 8% of their mean surface energy. The records give the forms so found, but a film with no such start may have missed as much. One-shot gaps are wider than self-consistent ones by 10% in TiO2, 32% in CeO2, and within 5% of them in our other compounds that had both."}], "members": [{"member": "bare", "note": "It has left its phase, as it was cut, and its middle fits the polar orthorhombic (Pca2₁) crystal.", "r²SCAN+rVV10": 4.02, "one-shot HSE06": 5.22, "HSE06": 5.1}, {"member": "1 × (H2O taken up) on each face", "note": "A film that we count as having left this phase is 0.04 J/m² lower in r²SCAN+rVV10.", "r²SCAN+rVV10": 4.42, "one-shot HSE06": 5.7}, {"member": "2 × (H2O taken up) on each face", "note": "A film that we count as having left this phase is 0.29 J/m² lower in r²SCAN+rVV10. Any faces with which it leaves its phase are passed over, so its faces needn't be those that it has at other thicknesses.", "r²SCAN+rVV10": 4.3, "one-shot HSE06": 5.56}, {"member": "3 × (H2O taken up) on each face", "note": "A film that we count as having left this phase is 0.27 J/m² lower in r²SCAN+rVV10. Any faces with which it leaves its phase are passed over, so its faces needn't be those that it has at other thicknesses. Some of its molecules are on no cation, and its levels depend on how those are turned, so they aren't compared."}, {"member": "4 × (H2O taken up) on each face", "note": "A film that we count as having left this phase is 0.24 J/m² lower in r²SCAN+rVV10. Any faces with which it leaves its phase are passed over, so its faces needn't be those that it has at other thicknesses.", "r²SCAN+rVV10": 4.93, "one-shot HSE06": 6.18}, {"member": "5 × (H2O taken up) on each face", "note": "A film that we count as having left this phase is 0.27 J/m² lower in r²SCAN+rVV10. Any faces with which it leaves its phase are passed over, so its faces needn't be those that it has at other thicknesses. Some of its molecules are on no cation, and its levels depend on how those are turned, so they aren't compared."}, {"member": "1 × (HF taken up) on each face", "note": "A film that we count as having left this phase is 0.15 J/m² lower in r²SCAN+rVV10. Any faces with which it leaves its phase are passed over, so its faces needn't be those that it has at other thicknesses.", "r²SCAN+rVV10": 4.47, "one-shot HSE06": 5.74, "HSE06": 5.62}, {"member": "3 × (HF taken up) on each face", "note": "A film that we count as having left this phase is 0.21 J/m² lower in r²SCAN+rVV10. Any faces with which it leaves its phase are passed over, so its faces needn't be those that it has at other thicknesses.", "r²SCAN+rVV10": 4.85, "one-shot HSE06": 6.11}, {"member": "1 × (HCl taken up) on each face", "note": "A film that we count as having left this phase is 0.24 J/m² lower in r²SCAN+rVV10. Any faces with which it leaves its phase are passed over, so its faces needn't be those that it has at other thicknesses.", "r²SCAN+rVV10": 4.42, "one-shot HSE06": 5.67}, {"member": "3 × (HCl taken up) on each face", "note": "A film that we count as having left this phase is 0.20 J/m² lower in r²SCAN+rVV10. Any faces with which it leaves its phase are passed over, so its faces needn't be those that it has at other thicknesses.", "r²SCAN+rVV10": 3.73, "one-shot HSE06": 4.87}, {"member": "1 × (NH3 taken up) on each face", "note": "A film that we count as having left this phase is 0.13 J/m² lower in r²SCAN+rVV10. Any faces with which it leaves its phase are passed over, so its faces needn't be those that it has at other thicknesses.", "r²SCAN+rVV10": 3.54, "one-shot HSE06": 4.68}, {"member": "3 × (NH3 taken up) on each face", "note": "A film that we count as having left this phase is 0.33 J/m² lower in r²SCAN+rVV10. Any faces with which it leaves its phase are passed over, so its faces needn't be those that it has at other thicknesses. Some of its molecules are on no cation, and its levels depend on how those are turned, so they aren't compared."}, {"member": "1 × (O replaced by 2 F) on each face", "note": "A film that we count as having left this phase is 0.17 J/m² lower in r²SCAN+rVV10. Any faces with which it leaves its phase are passed over, so its faces needn't be those that it has at other thicknesses.", "r²SCAN+rVV10": 4.47, "one-shot HSE06": 5.75, "HSE06": 5.62}, {"member": "2 × (O replaced by 2 F) on each face", "note": "A film that we count as having left this phase is 0.07 J/m² lower in r²SCAN+rVV10.", "r²SCAN+rVV10": 5.08, "one-shot HSE06": 6.33}, {"member": "3 × (O replaced by 2 F) on each face", "note": "It narrowly fails our marks, and is counted as having left its phase, though it may only be a distorted form of that.", "r²SCAN+rVV10": 4.84, "one-shot HSE06": 6.1}, {"member": "1 × (O replaced by 2 Cl) on each face", "note": "A film that we count as having left this phase is 0.15 J/m² lower in r²SCAN+rVV10. Any faces with which it leaves its phase are passed over, so its faces needn't be those that it has at other thicknesses.", "r²SCAN+rVV10": 3.95, "one-shot HSE06": 5.11}, {"member": "1 × (O replaced by NH) on each face", "note": "A film that we count as having left this phase is 0.07 J/m² lower in r²SCAN+rVV10.", "r²SCAN+rVV10": 4.14, "one-shot HSE06": 5.31, "HSE06": 5.21}, {"member": "3 × (O replaced by NH) on each face", "note": "A film that we count as having left this phase is 0.04 J/m² lower in r²SCAN+rVV10.", "r²SCAN+rVV10": 3.68, "one-shot HSE06": 4.5, "HSE06": 4.29}, {"member": "1 × (3 O replaced by 2 N) on each face", "note": "A film that we count as having left this phase is 0.15 J/m² lower in r²SCAN+rVV10. Any faces with which it leaves its phase are passed over, so its faces needn't be those that it has at other thicknesses.", "r²SCAN+rVV10": 3.72, "one-shot HSE06": 4.65, "HSE06": 4.54}, {"member": "1 × (O added as a peroxide) on each face", "r²SCAN+rVV10": 3.98, "one-shot HSE06": 5.44, "HSE06": 5.34}, {"member": "3 × (O added as a peroxide) on each face", "r²SCAN+rVV10": 3.11, "one-shot HSE06": 4.61}], "agreement": {"margin": 0.05, "all methods": {"on_each_member's_sign": {"agree": 18, "disagree": 0}, "on_each_pair's_order": {"agree": 136, "disagree": 3, "too_close_to_tell": 14}}, "one-shot HSE06 against r²SCAN+rVV10": {"on_each_member's_sign": {"agree": 18, "disagree": 0}, "on_each_pair's_order": {"agree": 136, "disagree": 3, "too_close_to_tell": 14}, "mean_difference": 1.22, "mean_absolute_difference_as_percent_of_the_mean_size": 28.9, "mean_absolute_difference_in_changes_between_members_as_percent_of_their_mean_size": 25.9}, "HSE06 against r²SCAN+rVV10": {"on_each_member's_sign": {"agree": 7, "disagree": 0}, "on_each_pair's_order": {"agree": 17, "disagree": 1, "too_close_to_tell": 3}, "mean_difference": 1.03, "mean_absolute_difference_as_percent_of_the_mean_size": 25.4, "mean_absolute_difference_in_changes_between_members_as_percent_of_their_mean_size": 74.2}}}, {"quantity": "the crystal's ionisation energy through the film's faces, as their mean, in eV", "methods_and_checks": [{"for": ["bare"], "about": "Single points, in VASP unless another code is named, on r²SCAN+rVV10 structures that the learned potential PET-MAD searched, at 0 K with static nuclei. One-shot HSE06 is HSE06's energy and levels on r²SCAN+rVV10's orbitals, without self-consistency. The crystals' ionisation energies in HSE06, one-shot or self-consistent, against 9 from photoemission on oxides and GaN: 7% off on average (our mark is 10%), and 3 are too large in size; the changes between them are 71% off (mark 50%), and 24 of 27 go the right way. This missed our marks. A search with twice the effort, from another seed, found a lower form, by over 0.02 J/m², in 0 of 40 bare films that keep their phase. The largest gain was 0.00 J/m², or 0% of their mean surface energy. The records give the forms so found, but a film with no such start may have missed as much. One-shot gaps are wider than self-consistent ones by 10% in TiO2, 32% in CeO2, and within 5% of them in our other compounds that had both."}, {"for": ["1 × (H2O taken up) on each face", "2 × (H2O taken up) on each face", "3 × (H2O taken up) on each face", "4 × (H2O taken up) on each face", "5 × (H2O taken up) on each face", "1 × (HF taken up) on each face", "3 × (HF taken up) on each face", "1 × (HCl taken up) on each face", "3 × (HCl taken up) on each face", "1 × (NH3 taken up) on each face", "3 × (NH3 taken up) on each face", "1 × (O replaced by NH) on each face", "3 × (O replaced by NH) on each face"], "about": "Single points, in VASP unless another code is named, on r²SCAN+rVV10 structures that the learned potential PET-MAD searched, at 0 K with static nuclei. One-shot HSE06 is HSE06's energy and levels on r²SCAN+rVV10's orbitals, without self-consistency. The crystals' ionisation energies in HSE06, one-shot or self-consistent, against 9 from photoemission on oxides and GaN: 7% off on average (our mark is 10%), and 3 are too large in size; the changes between them are 71% off (mark 50%), and 24 of 27 go the right way. This missed our marks. A search with twice the effort, from another seed, found a lower form, by over 0.02 J/m², in 3 of 34 films with an ending or moved ions that keep their phase. The largest gain was 0.09 J/m², or 8% of their mean surface energy. The records give the forms so found, but a film with no such start may have missed as much. With hydrogen on the faces, the levels depend on which of several nearly tied arrangements is lowest. In 33 of our first 94 watered films with several forms, those within 0.1 eV of each other differed by over 0.5 eV in the vacuum's step, and by up to 1.9 eV, or 30% of an ionisation energy. One-shot gaps are wider than self-consistent ones by 10% in TiO2, 32% in CeO2, and within 5% of them in our other compounds that had both."}, {"for": ["1 × (O replaced by 2 F) on each face", "2 × (O replaced by 2 F) on each face", "3 × (O replaced by 2 F) on each face", "1 × (O replaced by 2 Cl) on each face", "1 × (3 O replaced by 2 N) on each face", "1 × (O added as a peroxide) on each face", "3 × (O added as a peroxide) on each face"], "about": "Single points, in VASP unless another code is named, on r²SCAN+rVV10 structures that the learned potential PET-MAD searched, at 0 K with static nuclei. One-shot HSE06 is HSE06's energy and levels on r²SCAN+rVV10's orbitals, without self-consistency. The crystals' ionisation energies in HSE06, one-shot or self-consistent, against 9 from photoemission on oxides and GaN: 7% off on average (our mark is 10%), and 3 are too large in size; the changes between them are 71% off (mark 50%), and 24 of 27 go the right way. This missed our marks. A search with twice the effort, from another seed, found a lower form, by over 0.02 J/m², in 3 of 34 films with an ending or moved ions that keep their phase. The largest gain was 0.09 J/m², or 8% of their mean surface energy. The records give the forms so found, but a film with no such start may have missed as much. One-shot gaps are wider than self-consistent ones by 10% in TiO2, 32% in CeO2, and within 5% of them in our other compounds that had both."}], "members": [{"member": "bare", "note": "It has left its phase, as it was cut, and its middle fits the polar orthorhombic (Pca2₁) crystal."}, {"member": "1 × (H2O taken up) on each face", "note": "A film that we count as having left this phase is 0.04 J/m² lower in r²SCAN+rVV10.", "r²SCAN+rVV10": 7.89, "one-shot HSE06": 8.6}, {"member": "2 × (H2O taken up) on each face", "note": "A film that we count as having left this phase is 0.29 J/m² lower in r²SCAN+rVV10. Any faces with which it leaves its phase are passed over, so its faces needn't be those that it has at other thicknesses.", "r²SCAN+rVV10": 6.72, "one-shot HSE06": 7.43}, {"member": "3 × (H2O taken up) on each face", "note": "A film that we count as having left this phase is 0.27 J/m² lower in r²SCAN+rVV10. Any faces with which it leaves its phase are passed over, so its faces needn't be those that it has at other thicknesses. Some of its molecules are on no cation, and its levels depend on how those are turned, so they aren't compared."}, {"member": "4 × (H2O taken up) on each face", "note": "A film that we count as having left this phase is 0.24 J/m² lower in r²SCAN+rVV10. Any faces with which it leaves its phase are passed over, so its faces needn't be those that it has at other thicknesses.", "r²SCAN+rVV10": 6.33, "one-shot HSE06": 7.03}, {"member": "5 × (H2O taken up) on each face", "note": "A film that we count as having left this phase is 0.27 J/m² lower in r²SCAN+rVV10. Any faces with which it leaves its phase are passed over, so its faces needn't be those that it has at other thicknesses. Some of its molecules are on no cation, and its levels depend on how those are turned, so they aren't compared."}, {"member": "1 × (HF taken up) on each face", "note": "A film that we count as having left this phase is 0.15 J/m² lower in r²SCAN+rVV10. Any faces with which it leaves its phase are passed over, so its faces needn't be those that it has at other thicknesses.", "r²SCAN+rVV10": 8.68, "one-shot HSE06": 9.39, "HSE06": 9.47}, {"member": "3 × (HF taken up) on each face", "note": "A film that we count as having left this phase is 0.21 J/m² lower in r²SCAN+rVV10. Any faces with which it leaves its phase are passed over, so its faces needn't be those that it has at other thicknesses.", "r²SCAN+rVV10": 7.21, "one-shot HSE06": 7.92}, {"member": "1 × (HCl taken up) on each face", "note": "A film that we count as having left this phase is 0.24 J/m² lower in r²SCAN+rVV10. Any faces with which it leaves its phase are passed over, so its faces needn't be those that it has at other thicknesses.", "r²SCAN+rVV10": 8.89, "one-shot HSE06": 9.59}, {"member": "3 × (HCl taken up) on each face", "note": "A film that we count as having left this phase is 0.20 J/m² lower in r²SCAN+rVV10. Any faces with which it leaves its phase are passed over, so its faces needn't be those that it has at other thicknesses.", "r²SCAN+rVV10": 8.95, "one-shot HSE06": 9.66}, {"member": "1 × (NH3 taken up) on each face", "note": "A film that we count as having left this phase is 0.13 J/m² lower in r²SCAN+rVV10. Any faces with which it leaves its phase are passed over, so its faces needn't be those that it has at other thicknesses.", "r²SCAN+rVV10": 7.32, "one-shot HSE06": 8.02}, {"member": "3 × (NH3 taken up) on each face", "note": "A film that we count as having left this phase is 0.33 J/m² lower in r²SCAN+rVV10. Any faces with which it leaves its phase are passed over, so its faces needn't be those that it has at other thicknesses. Some of its molecules are on no cation, and its levels depend on how those are turned, so they aren't compared."}, {"member": "1 × (O replaced by 2 F) on each face", "note": "A film that we count as having left this phase is 0.17 J/m² lower in r²SCAN+rVV10. Any faces with which it leaves its phase are passed over, so its faces needn't be those that it has at other thicknesses.", "r²SCAN+rVV10": 8.99, "one-shot HSE06": 9.69, "HSE06": 9.78}, {"member": "2 × (O replaced by 2 F) on each face", "note": "A film that we count as having left this phase is 0.07 J/m² lower in r²SCAN+rVV10.", "r²SCAN+rVV10": 9.47, "one-shot HSE06": 10.17}, {"member": "3 × (O replaced by 2 F) on each face", "note": "It narrowly fails our marks, and is counted as having left its phase, though it may only be a distorted form of that."}, {"member": "1 × (O replaced by 2 Cl) on each face", "note": "A film that we count as having left this phase is 0.15 J/m² lower in r²SCAN+rVV10. Any faces with which it leaves its phase are passed over, so its faces needn't be those that it has at other thicknesses.", "r²SCAN+rVV10": 9.26, "one-shot HSE06": 9.97}, {"member": "1 × (O replaced by NH) on each face", "note": "A film that we count as having left this phase is 0.07 J/m² lower in r²SCAN+rVV10.", "r²SCAN+rVV10": 6.59, "one-shot HSE06": 7.3, "HSE06": 7.21}, {"member": "3 × (O replaced by NH) on each face", "note": "A film that we count as having left this phase is 0.04 J/m² lower in r²SCAN+rVV10.", "r²SCAN+rVV10": 5.58, "one-shot HSE06": 6.28, "HSE06": 6.16}, {"member": "1 × (3 O replaced by 2 N) on each face", "note": "A film that we count as having left this phase is 0.15 J/m² lower in r²SCAN+rVV10. Any faces with which it leaves its phase are passed over, so its faces needn't be those that it has at other thicknesses.", "r²SCAN+rVV10": 6.26, "one-shot HSE06": 6.97, "HSE06": 6.85}, {"member": "1 × (O added as a peroxide) on each face", "r²SCAN+rVV10": 7.6, "one-shot HSE06": 8.3, "HSE06": 8.3}, {"member": "3 × (O added as a peroxide) on each face", "r²SCAN+rVV10": 8.86, "one-shot HSE06": 9.56}], "agreement": {"margin": 0.05, "all methods": {"on_each_member's_sign": {"agree": 16, "disagree": 0}, "on_each_pair's_order": {"agree": 118, "disagree": 0, "too_close_to_tell": 2}}, "one-shot HSE06 against r²SCAN+rVV10": {"on_each_member's_sign": {"agree": 16, "disagree": 0}, "on_each_pair's_order": {"agree": 118, "disagree": 0, "too_close_to_tell": 2}, "mean_difference": 0.705, "mean_absolute_difference_as_percent_of_the_mean_size": 9.1, "mean_absolute_difference_in_changes_between_members_as_percent_of_their_mean_size": 0.4}, "HSE06 against r²SCAN+rVV10": {"on_each_member's_sign": {"agree": 6, "disagree": 0}, "on_each_pair's_order": {"agree": 15, "disagree": 0}, "mean_difference": 0.678, "mean_absolute_difference_as_percent_of_the_mean_size": 9.3, "mean_absolute_difference_in_changes_between_members_as_percent_of_their_mean_size": 6.8}}}, {"quantity": "the mean surface stress, in N/m", "methods_and_checks": [{"for": ["bare"], "about": "Single points, in VASP unless another code is named, on r²SCAN+rVV10 structures that the learned potential PET-MAD searched, at 0 K with static nuclei. One-shot HSE06 is HSE06's energy and levels on r²SCAN+rVV10's orbitals, without self-consistency. It hasn't been checked against measurements. A search with twice the effort, from another seed, found a lower form, by over 0.02 J/m², in 0 of 40 bare films that keep their phase. The largest gain was 0.00 J/m², or 0% of their mean surface energy. The records give the forms so found, but a film with no such start may have missed as much."}, {"for": ["1 × (H2O taken up) on each face", "2 × (H2O taken up) on each face", "3 × (H2O taken up) on each face", "4 × (H2O taken up) on each face", "5 × (H2O taken up) on each face", "1 × (HF taken up) on each face", "3 × (HF taken up) on each face", "1 × (HCl taken up) on each face", "3 × (HCl taken up) on each face", "1 × (NH3 taken up) on each face", "3 × (NH3 taken up) on each face", "1 × (O replaced by 2 F) on each face", "2 × (O replaced by 2 F) on each face", "3 × (O replaced by 2 F) on each face", "1 × (O replaced by 2 Cl) on each face", "1 × (O replaced by NH) on each face", "3 × (O replaced by NH) on each face", "1 × (3 O replaced by 2 N) on each face", "1 × (O added as a peroxide) on each face", "3 × (O added as a peroxide) on each face"], "about": "Single points, in VASP unless another code is named, on r²SCAN+rVV10 structures that the learned potential PET-MAD searched, at 0 K with static nuclei. One-shot HSE06 is HSE06's energy and levels on r²SCAN+rVV10's orbitals, without self-consistency. It hasn't been checked against measurements. A search with twice the effort, from another seed, found a lower form, by over 0.02 J/m², in 3 of 34 films with an ending or moved ions that keep their phase. The largest gain was 0.09 J/m², or 8% of their mean surface energy. The records give the forms so found, but a film with no such start may have missed as much."}], "members": [{"member": "bare", "note": "It has left its phase, as it was cut, and its middle fits the polar orthorhombic (Pca2₁) crystal."}, {"member": "1 × (H2O taken up) on each face", "note": "A film that we count as having left this phase is 0.04 J/m² lower in r²SCAN+rVV10.", "r²SCAN+rVV10": 0.42}, {"member": "2 × (H2O taken up) on each face", "note": "A film that we count as having left this phase is 0.29 J/m² lower in r²SCAN+rVV10. Any faces with which it leaves its phase are passed over, so its faces needn't be those that it has at other thicknesses.", "r²SCAN+rVV10": 1.18}, {"member": "3 × (H2O taken up) on each face", "note": "A film that we count as having left this phase is 0.27 J/m² lower in r²SCAN+rVV10. Any faces with which it leaves its phase are passed over, so its faces needn't be those that it has at other thicknesses. Some of its molecules are on no cation, and its levels depend on how those are turned, so they aren't compared.", "r²SCAN+rVV10": -0.14}, {"member": "4 × (H2O taken up) on each face", "note": "A film that we count as having left this phase is 0.24 J/m² lower in r²SCAN+rVV10. Any faces with which it leaves its phase are passed over, so its faces needn't be those that it has at other thicknesses.", "r²SCAN+rVV10": 1.18}, {"member": "5 × (H2O taken up) on each face", "note": "A film that we count as having left this phase is 0.27 J/m² lower in r²SCAN+rVV10. Any faces with which it leaves its phase are passed over, so its faces needn't be those that it has at other thicknesses. Some of its molecules are on no cation, and its levels depend on how those are turned, so they aren't compared.", "r²SCAN+rVV10": -0.81}, {"member": "1 × (HF taken up) on each face", "note": "A film that we count as having left this phase is 0.15 J/m² lower in r²SCAN+rVV10. Any faces with which it leaves its phase are passed over, so its faces needn't be those that it has at other thicknesses.", "r²SCAN+rVV10": 0.43}, {"member": "3 × (HF taken up) on each face", "note": "A film that we count as having left this phase is 0.21 J/m² lower in r²SCAN+rVV10. Any faces with which it leaves its phase are passed over, so its faces needn't be those that it has at other thicknesses.", "r²SCAN+rVV10": 1.03}, {"member": "1 × (HCl taken up) on each face", "note": "A film that we count as having left this phase is 0.24 J/m² lower in r²SCAN+rVV10. Any faces with which it leaves its phase are passed over, so its faces needn't be those that it has at other thicknesses.", "r²SCAN+rVV10": 0.3}, {"member": "3 × (HCl taken up) on each face", "note": "A film that we count as having left this phase is 0.20 J/m² lower in r²SCAN+rVV10. Any faces with which it leaves its phase are passed over, so its faces needn't be those that it has at other thicknesses.", "r²SCAN+rVV10": -1.47}, {"member": "1 × (NH3 taken up) on each face", "note": "A film that we count as having left this phase is 0.13 J/m² lower in r²SCAN+rVV10. Any faces with which it leaves its phase are passed over, so its faces needn't be those that it has at other thicknesses.", "r²SCAN+rVV10": 0.42}, {"member": "3 × (NH3 taken up) on each face", "note": "A film that we count as having left this phase is 0.33 J/m² lower in r²SCAN+rVV10. Any faces with which it leaves its phase are passed over, so its faces needn't be those that it has at other thicknesses. Some of its molecules are on no cation, and its levels depend on how those are turned, so they aren't compared.", "r²SCAN+rVV10": -0.63}, {"member": "1 × (O replaced by 2 F) on each face", "note": "A film that we count as having left this phase is 0.17 J/m² lower in r²SCAN+rVV10. Any faces with which it leaves its phase are passed over, so its faces needn't be those that it has at other thicknesses.", "r²SCAN+rVV10": 0.74}, {"member": "2 × (O replaced by 2 F) on each face", "note": "A film that we count as having left this phase is 0.07 J/m² lower in r²SCAN+rVV10.", "r²SCAN+rVV10": -0.8}, {"member": "3 × (O replaced by 2 F) on each face", "note": "It narrowly fails our marks, and is counted as having left its phase, though it may only be a distorted form of that."}, {"member": "1 × (O replaced by 2 Cl) on each face", "note": "A film that we count as having left this phase is 0.15 J/m² lower in r²SCAN+rVV10. Any faces with which it leaves its phase are passed over, so its faces needn't be those that it has at other thicknesses.", "r²SCAN+rVV10": 0.05}, {"member": "1 × (O replaced by NH) on each face", "note": "A film that we count as having left this phase is 0.07 J/m² lower in r²SCAN+rVV10.", "r²SCAN+rVV10": 2.52}, {"member": "3 × (O replaced by NH) on each face", "note": "A film that we count as having left this phase is 0.04 J/m² lower in r²SCAN+rVV10.", "r²SCAN+rVV10": 2.13}, {"member": "1 × (3 O replaced by 2 N) on each face", "note": "A film that we count as having left this phase is 0.15 J/m² lower in r²SCAN+rVV10. Any faces with which it leaves its phase are passed over, so its faces needn't be those that it has at other thicknesses.", "r²SCAN+rVV10": 0.49}, {"member": "1 × (O added as a peroxide) on each face", "r²SCAN+rVV10": 2.92}, {"member": "3 × (O added as a peroxide) on each face", "r²SCAN+rVV10": 0.98}]}, {"quantity": "the mean surface energy of its two faces, against free H2O at 0 K, in J/m²", "methods_and_checks": ["Single points, in VASP unless another code is named, on r²SCAN+rVV10 structures that the learned potential PET-MAD searched, at 0 K with static nuclei. One-shot HSE06 is HSE06's energy and levels on r²SCAN+rVV10's orbitals, without self-consistency. r²SCAN+rVV10's adsorption energies of water, with no vibrations, against 10 heats measured on oxides' powders: 39% off on average (our mark is 25%), and 10 are too large in size; the changes between them are 59% off (mark 50%), and 26 of 33 go the right way. This missed our marks. r²SCAN+rVV10's adsorption energies of water and ammonia, with no vibrations, against 6 from thermal desorption off single faces of TiO2 and MgO: 24% off on average (our mark is 25%), and 5 are too large in size; the changes between them are 40% off (mark 50%), and 6 of 6 go the right way. This met our marks. r²SCAN+rVV10's surface energies with water, against 7 measured on powders: 62% off on average (our mark is 25%), and 0 are too large in size; the changes between them are 92% off (mark 50%), and 13 of 17 go the right way. This missed our marks. A search with twice the effort, from another seed, found a lower form, by over 0.02 J/m², in 3 of 34 films with an ending or moved ions that keep their phase. The largest gain was 0.09 J/m², or 8% of their mean surface energy. The records give the forms so found, but a film with no such start may have missed as much."], "members": [{"member": "1 × (H2O taken up) on each face", "note": "A film that we count as having left this phase is 0.04 J/m² lower in r²SCAN+rVV10.", "r²SCAN+rVV10": 0.898, "r²SCAN": 0.681, "PBEsol": 0.618, "LDA": 0.745, "one-shot HSE06": 0.575}, {"member": "2 × (H2O taken up) on each face", "note": "A film that we count as having left this phase is 0.29 J/m² lower in r²SCAN+rVV10. Any faces with which it leaves its phase are passed over, so its faces needn't be those that it has at other thicknesses.", "r²SCAN+rVV10": 0.305, "r²SCAN": 0.16, "PBEsol": 0.154, "LDA": 0.116, "one-shot HSE06": 0.161}, {"member": "3 × (H2O taken up) on each face", "note": "A film that we count as having left this phase is 0.27 J/m² lower in r²SCAN+rVV10. Any faces with which it leaves its phase are passed over, so its faces needn't be those that it has at other thicknesses. Some of its molecules are on no cation, and its levels depend on how those are turned, so they aren't compared.", "r²SCAN+rVV10": -0.238, "r²SCAN": -0.331, "PBEsol": -0.328, "LDA": -0.512, "one-shot HSE06": -0.277}, {"member": "4 × (H2O taken up) on each face", "note": "A film that we count as having left this phase is 0.24 J/m² lower in r²SCAN+rVV10. Any faces with which it leaves its phase are passed over, so its faces needn't be those that it has at other thicknesses.", "r²SCAN+rVV10": -0.631, "r²SCAN": -0.622, "PBEsol": -0.663, "LDA": -1.109, "one-shot HSE06": -0.403}, {"member": "5 × (H2O taken up) on each face", "note": "A film that we count as having left this phase is 0.27 J/m² lower in r²SCAN+rVV10. Any faces with which it leaves its phase are passed over, so its faces needn't be those that it has at other thicknesses. Some of its molecules are on no cation, and its levels depend on how those are turned, so they aren't compared.", "r²SCAN+rVV10": -0.873, "r²SCAN": -0.824, "PBEsol": -0.874, "LDA": -1.445, "one-shot HSE06": -0.566}], "agreement": {"margin": 0.02, "all methods": {"on_each_member's_sign": {"agree": 5, "disagree": 0}, "on_each_pair's_order": {"agree": 10, "disagree": 0}}, "r²SCAN against r²SCAN+rVV10": {"on_each_member's_sign": {"agree": 5, "disagree": 0}, "on_each_pair's_order": {"agree": 10, "disagree": 0}, "mean_difference": -0.0794, "mean_absolute_difference_as_percent_of_the_mean_size": 17.4, "mean_absolute_difference_in_changes_between_members_as_percent_of_their_mean_size": 15.3}, "PBEsol against r²SCAN+rVV10": {"on_each_member's_sign": {"agree": 5, "disagree": 0}, "on_each_pair's_order": {"agree": 10, "disagree": 0}, "mean_difference": -0.111, "mean_absolute_difference_as_percent_of_the_mean_size": 18.8, "mean_absolute_difference_in_changes_between_members_as_percent_of_their_mean_size": 15.1}, "LDA against r²SCAN+rVV10": {"on_each_member's_sign": {"agree": 5, "disagree": 0}, "on_each_pair's_order": {"agree": 10, "disagree": 0}, "mean_difference": -0.333, "mean_absolute_difference_as_percent_of_the_mean_size": 56.6, "mean_absolute_difference_in_changes_between_members_as_percent_of_their_mean_size": 25.2}, "one-shot HSE06 against r²SCAN+rVV10": {"on_each_member's_sign": {"agree": 5, "disagree": 0}, "on_each_pair's_order": {"agree": 10, "disagree": 0}, "mean_difference": 0.0058, "mean_absolute_difference_as_percent_of_the_mean_size": 35.3, "mean_absolute_difference_in_changes_between_members_as_percent_of_their_mean_size": 36.4}}}, {"quantity": "the film's energy over the compound's usual crystal, against free H2O at 0 K, in meV per cation", "methods_and_checks": ["Single points, in VASP unless another code is named, on r²SCAN+rVV10 structures that the learned potential PET-MAD searched, at 0 K with static nuclei. One-shot HSE06 is HSE06's energy and levels on r²SCAN+rVV10's orbitals, without self-consistency. r²SCAN+rVV10's adsorption energies of water, with no vibrations, against 10 heats measured on oxides' powders: 39% off on average (our mark is 25%), and 10 are too large in size; the changes between them are 59% off (mark 50%), and 26 of 33 go the right way. This missed our marks. r²SCAN+rVV10's adsorption energies of water and ammonia, with no vibrations, against 6 from thermal desorption off single faces of TiO2 and MgO: 24% off on average (our mark is 25%), and 5 are too large in size; the changes between them are 40% off (mark 50%), and 6 of 6 go the right way. This met our marks. r²SCAN+rVV10's surface energies with water, against 7 measured on powders: 62% off on average (our mark is 25%), and 0 are too large in size; the changes between them are 92% off (mark 50%), and 13 of 17 go the right way. This missed our marks. A search with twice the effort, from another seed, found a lower form, by over 0.02 J/m², in 3 of 34 films with an ending or moved ions that keep their phase. The largest gain was 0.09 J/m², or 8% of their mean surface energy. The records give the forms so found, but a film with no such start may have missed as much."], "members": [{"member": "1 × (H2O taken up) on each face", "note": "A film that we count as having left this phase is 0.04 J/m² lower in r²SCAN+rVV10.", "r²SCAN+rVV10": 351.9, "r²SCAN": 308.9, "PBEsol": 283.5, "LDA": 297.7, "one-shot HSE06": 290.4}, {"member": "2 × (H2O taken up) on each face", "note": "A film that we count as having left this phase is 0.29 J/m² lower in r²SCAN+rVV10. Any faces with which it leaves its phase are passed over, so its faces needn't be those that it has at other thicknesses.", "r²SCAN+rVV10": 182.0, "r²SCAN": 159.9, "PBEsol": 150.7, "LDA": 118.0, "one-shot HSE06": 171.9}, {"member": "3 × (H2O taken up) on each face", "note": "A film that we count as having left this phase is 0.27 J/m² lower in r²SCAN+rVV10. Any faces with which it leaves its phase are passed over, so its faces needn't be those that it has at other thicknesses. Some of its molecules are on no cation, and its levels depend on how those are turned, so they aren't compared.", "r²SCAN+rVV10": 26.7, "r²SCAN": 19.3, "PBEsol": 12.7, "LDA": -61.9, "one-shot HSE06": 46.8}, {"member": "4 × (H2O taken up) on each face", "note": "A film that we count as having left this phase is 0.24 J/m² lower in r²SCAN+rVV10. Any faces with which it leaves its phase are passed over, so its faces needn't be those that it has at other thicknesses.", "r²SCAN+rVV10": -85.7, "r²SCAN": -63.8, "PBEsol": -83.1, "LDA": -232.7, "one-shot HSE06": 10.7}, {"member": "5 × (H2O taken up) on each face", "note": "A film that we count as having left this phase is 0.27 J/m² lower in r²SCAN+rVV10. Any faces with which it leaves its phase are passed over, so its faces needn't be those that it has at other thicknesses. Some of its molecules are on no cation, and its levels depend on how those are turned, so they aren't compared.", "r²SCAN+rVV10": -155.0, "r²SCAN": -121.6, "PBEsol": -143.5, "LDA": -328.9, "one-shot HSE06": -36.0}], "agreement": {"margin": 3.0, "all methods": {"on_each_member's_sign": {"agree": 3, "disagree": 2}, "on_each_pair's_order": {"agree": 10, "disagree": 0}}, "r²SCAN against r²SCAN+rVV10": {"on_each_member's_sign": {"agree": 5, "disagree": 0}, "on_each_pair's_order": {"agree": 10, "disagree": 0}, "mean_difference": -3.44, "mean_absolute_difference_as_percent_of_the_mean_size": 15.9, "mean_absolute_difference_in_changes_between_members_as_percent_of_their_mean_size": 15.4}, "PBEsol against r²SCAN+rVV10": {"on_each_member's_sign": {"agree": 5, "disagree": 0}, "on_each_pair's_order": {"agree": 10, "disagree": 0}, "mean_difference": -19.9, "mean_absolute_difference_as_percent_of_the_mean_size": 15.9, "mean_absolute_difference_in_changes_between_members_as_percent_of_their_mean_size": 15.1}, "LDA against r²SCAN+rVV10": {"on_each_member's_sign": {"agree": 4, "disagree": 1}, "on_each_pair's_order": {"agree": 10, "disagree": 0}, "mean_difference": -106.0, "mean_absolute_difference_as_percent_of_the_mean_size": 65.9, "mean_absolute_difference_in_changes_between_members_as_percent_of_their_mean_size": 25.2}, "one-shot HSE06 against r²SCAN+rVV10": {"on_each_member's_sign": {"agree": 4, "disagree": 1}, "on_each_pair's_order": {"agree": 10, "disagree": 0}, "mean_difference": 32.8, "mean_absolute_difference_as_percent_of_the_mean_size": 38.3, "mean_absolute_difference_in_changes_between_members_as_percent_of_their_mean_size": 36.5}}}, {"quantity": "the mean surface energy of its two faces, against free HF at 0 K, in J/m²", "methods_and_checks": ["Single points, in VASP unless another code is named, on r²SCAN+rVV10 structures that the learned potential PET-MAD searched, at 0 K with static nuclei. One-shot HSE06 is HSE06's energy and levels on r²SCAN+rVV10's orbitals, without self-consistency. It hasn't been checked against measurements. A search with twice the effort, from another seed, found a lower form, by over 0.02 J/m², in 3 of 34 films with an ending or moved ions that keep their phase. The largest gain was 0.09 J/m², or 8% of their mean surface energy. The records give the forms so found, but a film with no such start may have missed as much."], "members": [{"member": "1 × (HF taken up) on each face", "note": "A film that we count as having left this phase is 0.15 J/m² lower in r²SCAN+rVV10. Any faces with which it leaves its phase are passed over, so its faces needn't be those that it has at other thicknesses.", "r²SCAN+rVV10": 0.677, "r²SCAN": 0.445, "PBEsol": 0.415, "LDA": 0.566, "one-shot HSE06": 0.343, "HSE06": 0.342}, {"member": "3 × (HF taken up) on each face", "note": "A film that we count as having left this phase is 0.21 J/m² lower in r²SCAN+rVV10. Any faces with which it leaves its phase are passed over, so its faces needn't be those that it has at other thicknesses.", "r²SCAN+rVV10": -0.95, "r²SCAN": -1.055, "PBEsol": -0.947, "LDA": -1.138, "one-shot HSE06": -0.92}], "agreement": {"margin": 0.02, "all methods": {"on_each_member's_sign": {"agree": 2, "disagree": 0}, "on_each_pair's_order": {"agree": 1, "disagree": 0}}, "r²SCAN against r²SCAN+rVV10": {"on_each_member's_sign": {"agree": 2, "disagree": 0}, "on_each_pair's_order": {"agree": 1, "disagree": 0}, "mean_difference": -0.169, "mean_absolute_difference_as_percent_of_the_mean_size": 20.7, "mean_absolute_difference_in_changes_between_members_as_percent_of_their_mean_size": 7.8}, "PBEsol against r²SCAN+rVV10": {"on_each_member's_sign": {"agree": 2, "disagree": 0}, "on_each_pair's_order": {"agree": 1, "disagree": 0}, "mean_difference": -0.13, "mean_absolute_difference_as_percent_of_the_mean_size": 16.3, "mean_absolute_difference_in_changes_between_members_as_percent_of_their_mean_size": 16.3}, "LDA against r²SCAN+rVV10": {"on_each_member's_sign": {"agree": 2, "disagree": 0}, "on_each_pair's_order": {"agree": 1, "disagree": 0}, "mean_difference": -0.15, "mean_absolute_difference_as_percent_of_the_mean_size": 18.4, "mean_absolute_difference_in_changes_between_members_as_percent_of_their_mean_size": 4.7}, "one-shot HSE06 against r²SCAN+rVV10": {"on_each_member's_sign": {"agree": 2, "disagree": 0}, "on_each_pair's_order": {"agree": 1, "disagree": 0}, "mean_difference": -0.152, "mean_absolute_difference_as_percent_of_the_mean_size": 22.4, "mean_absolute_difference_in_changes_between_members_as_percent_of_their_mean_size": 22.4}}}, {"quantity": "the film's energy over the compound's usual crystal, against free HF at 0 K, in meV per cation", "methods_and_checks": ["Single points, in VASP unless another code is named, on r²SCAN+rVV10 structures that the learned potential PET-MAD searched, at 0 K with static nuclei. One-shot HSE06 is HSE06's energy and levels on r²SCAN+rVV10's orbitals, without self-consistency. It hasn't been checked against measurements. A search with twice the effort, from another seed, found a lower form, by over 0.02 J/m², in 3 of 34 films with an ending or moved ions that keep their phase. The largest gain was 0.09 J/m², or 8% of their mean surface energy. The records give the forms so found, but a film with no such start may have missed as much."], "members": [{"member": "1 × (HF taken up) on each face", "note": "A film that we count as having left this phase is 0.15 J/m² lower in r²SCAN+rVV10. Any faces with which it leaves its phase are passed over, so its faces needn't be those that it has at other thicknesses.", "r²SCAN+rVV10": 288.5, "r²SCAN": 241.3, "PBEsol": 225.4, "LDA": 246.6, "one-shot HSE06": 224.2, "HSE06": 222.6}, {"member": "3 × (HF taken up) on each face", "note": "A film that we count as having left this phase is 0.21 J/m² lower in r²SCAN+rVV10. Any faces with which it leaves its phase are passed over, so its faces needn't be those that it has at other thicknesses.", "r²SCAN+rVV10": -176.9, "r²SCAN": -187.9, "PBEsol": -164.2, "LDA": -240.9, "one-shot HSE06": -137.4}], "agreement": {"margin": 3.0, "all methods": {"on_each_member's_sign": {"agree": 2, "disagree": 0}, "on_each_pair's_order": {"agree": 1, "disagree": 0}}, "r²SCAN against r²SCAN+rVV10": {"on_each_member's_sign": {"agree": 2, "disagree": 0}, "on_each_pair's_order": {"agree": 1, "disagree": 0}, "mean_difference": -29.1, "mean_absolute_difference_as_percent_of_the_mean_size": 12.5, "mean_absolute_difference_in_changes_between_members_as_percent_of_their_mean_size": 7.8}, "PBEsol against r²SCAN+rVV10": {"on_each_member's_sign": {"agree": 2, "disagree": 0}, "on_each_pair's_order": {"agree": 1, "disagree": 0}, "mean_difference": -25.2, "mean_absolute_difference_as_percent_of_the_mean_size": 16.3, "mean_absolute_difference_in_changes_between_members_as_percent_of_their_mean_size": 16.3}, "LDA against r²SCAN+rVV10": {"on_each_member's_sign": {"agree": 2, "disagree": 0}, "on_each_pair's_order": {"agree": 1, "disagree": 0}, "mean_difference": -53.0, "mean_absolute_difference_as_percent_of_the_mean_size": 22.8, "mean_absolute_difference_in_changes_between_members_as_percent_of_their_mean_size": 4.7}, "one-shot HSE06 against r²SCAN+rVV10": {"on_each_member's_sign": {"agree": 2, "disagree": 0}, "on_each_pair's_order": {"agree": 1, "disagree": 0}, "mean_difference": -12.4, "mean_absolute_difference_as_percent_of_the_mean_size": 22.3, "mean_absolute_difference_in_changes_between_members_as_percent_of_their_mean_size": 22.3}}}, {"quantity": "the mean surface energy of its two faces, against free HCl at 0 K, in J/m²", "methods_and_checks": ["Single points, in VASP unless another code is named, on r²SCAN+rVV10 structures that the learned potential PET-MAD searched, at 0 K with static nuclei. One-shot HSE06 is HSE06's energy and levels on r²SCAN+rVV10's orbitals, without self-consistency. It hasn't been checked against measurements. A search with twice the effort, from another seed, found a lower form, by over 0.02 J/m², in 3 of 34 films with an ending or moved ions that keep their phase. The largest gain was 0.09 J/m², or 8% of their mean surface energy. The records give the forms so found, but a film with no such start may have missed as much."], "members": [{"member": "1 × (HCl taken up) on each face", "note": "A film that we count as having left this phase is 0.24 J/m² lower in r²SCAN+rVV10. Any faces with which it leaves its phase are passed over, so its faces needn't be those that it has at other thicknesses.", "r²SCAN+rVV10": 0.793, "r²SCAN": 0.59, "PBEsol": 0.553, "LDA": 0.702, "one-shot HSE06": 0.477}, {"member": "3 × (HCl taken up) on each face", "note": "A film that we count as having left this phase is 0.20 J/m² lower in r²SCAN+rVV10. Any faces with which it leaves its phase are passed over, so its faces needn't be those that it has at other thicknesses.", "r²SCAN+rVV10": -0.318, "r²SCAN": -0.301, "PBEsol": -0.372, "LDA": -0.638, "one-shot HSE06": -0.225}], "agreement": {"margin": 0.02, "all methods": {"on_each_member's_sign": {"agree": 2, "disagree": 0}, "on_each_pair's_order": {"agree": 1, "disagree": 0}}, "r²SCAN against r²SCAN+rVV10": {"on_each_member's_sign": {"agree": 2, "disagree": 0}, "on_each_pair's_order": {"agree": 1, "disagree": 0}, "mean_difference": -0.093, "mean_absolute_difference_as_percent_of_the_mean_size": 19.8, "mean_absolute_difference_in_changes_between_members_as_percent_of_their_mean_size": 19.8}, "PBEsol against r²SCAN+rVV10": {"on_each_member's_sign": {"agree": 2, "disagree": 0}, "on_each_pair's_order": {"agree": 1, "disagree": 0}, "mean_difference": -0.147, "mean_absolute_difference_as_percent_of_the_mean_size": 26.5, "mean_absolute_difference_in_changes_between_members_as_percent_of_their_mean_size": 16.7}, "LDA against r²SCAN+rVV10": {"on_each_member's_sign": {"agree": 2, "disagree": 0}, "on_each_pair's_order": {"agree": 1, "disagree": 0}, "mean_difference": -0.206, "mean_absolute_difference_as_percent_of_the_mean_size": 37.0, "mean_absolute_difference_in_changes_between_members_as_percent_of_their_mean_size": 20.6}, "one-shot HSE06 against r²SCAN+rVV10": {"on_each_member's_sign": {"agree": 2, "disagree": 0}, "on_each_pair's_order": {"agree": 1, "disagree": 0}, "mean_difference": -0.112, "mean_absolute_difference_as_percent_of_the_mean_size": 36.8, "mean_absolute_difference_in_changes_between_members_as_percent_of_their_mean_size": 36.8}}}, {"quantity": "the film's energy over the compound's usual crystal, against free HCl at 0 K, in meV per cation", "methods_and_checks": ["Single points, in VASP unless another code is named, on r²SCAN+rVV10 structures that the learned potential PET-MAD searched, at 0 K with static nuclei. One-shot HSE06 is HSE06's energy and levels on r²SCAN+rVV10's orbitals, without self-consistency. It hasn't been checked against measurements. A search with twice the effort, from another seed, found a lower form, by over 0.02 J/m², in 3 of 34 films with an ending or moved ions that keep their phase. The largest gain was 0.09 J/m², or 8% of their mean surface energy. The records give the forms so found, but a film with no such start may have missed as much."], "members": [{"member": "1 × (HCl taken up) on each face", "note": "A film that we count as having left this phase is 0.24 J/m² lower in r²SCAN+rVV10. Any faces with which it leaves its phase are passed over, so its faces needn't be those that it has at other thicknesses.", "r²SCAN+rVV10": 321.8, "r²SCAN": 283.0, "PBEsol": 265.0, "LDA": 285.4, "one-shot HSE06": 262.4}, {"member": "3 × (HCl taken up) on each face", "note": "A film that we count as having left this phase is 0.20 J/m² lower in r²SCAN+rVV10. Any faces with which it leaves its phase are passed over, so its faces needn't be those that it has at other thicknesses.", "r²SCAN+rVV10": 3.9, "r²SCAN": 28.1, "PBEsol": 0.3, "LDA": -97.9, "one-shot HSE06": 61.6}], "agreement": {"margin": 3.0, "all methods": {"on_each_member's_sign": {"agree": 1, "disagree": 1}, "on_each_pair's_order": {"agree": 1, "disagree": 0}}, "r²SCAN against r²SCAN+rVV10": {"on_each_member's_sign": {"agree": 2, "disagree": 0}, "on_each_pair's_order": {"agree": 1, "disagree": 0}, "mean_difference": -7.3, "mean_absolute_difference_as_percent_of_the_mean_size": 19.3, "mean_absolute_difference_in_changes_between_members_as_percent_of_their_mean_size": 19.8}, "PBEsol against r²SCAN+rVV10": {"on_each_member's_sign": {"agree": 1, "disagree": 0, "too_close_to_tell": 1}, "on_each_pair's_order": {"agree": 1, "disagree": 0}, "mean_difference": -30.2, "mean_absolute_difference_as_percent_of_the_mean_size": 18.5, "mean_absolute_difference_in_changes_between_members_as_percent_of_their_mean_size": 16.7}, "LDA against r²SCAN+rVV10": {"on_each_member's_sign": {"agree": 1, "disagree": 1}, "on_each_pair's_order": {"agree": 1, "disagree": 0}, "mean_difference": -69.1, "mean_absolute_difference_as_percent_of_the_mean_size": 42.4, "mean_absolute_difference_in_changes_between_members_as_percent_of_their_mean_size": 20.6}, "one-shot HSE06 against r²SCAN+rVV10": {"on_each_member's_sign": {"agree": 2, "disagree": 0}, "on_each_pair's_order": {"agree": 1, "disagree": 0}, "mean_difference": -0.85, "mean_absolute_difference_as_percent_of_the_mean_size": 36.0, "mean_absolute_difference_in_changes_between_members_as_percent_of_their_mean_size": 36.8}}}, {"quantity": "the mean surface energy of its two faces, against free NH3 at 0 K, in J/m²", "methods_and_checks": ["Single points, in VASP unless another code is named, on r²SCAN+rVV10 structures that the learned potential PET-MAD searched, at 0 K with static nuclei. One-shot HSE06 is HSE06's energy and levels on r²SCAN+rVV10's orbitals, without self-consistency. r²SCAN+rVV10's adsorption energies of water, with no vibrations, against 10 heats measured on oxides' powders: 39% off on average (our mark is 25%), and 10 are too large in size; the changes between them are 59% off (mark 50%), and 26 of 33 go the right way. This missed our marks. r²SCAN+rVV10's adsorption energies of water and ammonia, with no vibrations, against 6 from thermal desorption off single faces of TiO2 and MgO: 24% off on average (our mark is 25%), and 5 are too large in size; the changes between them are 40% off (mark 50%), and 6 of 6 go the right way. This met our marks. r²SCAN+rVV10's surface energies with water, against 7 measured on powders: 62% off on average (our mark is 25%), and 0 are too large in size; the changes between them are 92% off (mark 50%), and 13 of 17 go the right way. This missed our marks. A search with twice the effort, from another seed, found a lower form, by over 0.02 J/m², in 3 of 34 films with an ending or moved ions that keep their phase. The largest gain was 0.09 J/m², or 8% of their mean surface energy. The records give the forms so found, but a film with no such start may have missed as much."], "members": [{"member": "1 × (NH3 taken up) on each face", "note": "A film that we count as having left this phase is 0.13 J/m² lower in r²SCAN+rVV10. Any faces with which it leaves its phase are passed over, so its faces needn't be those that it has at other thicknesses.", "r²SCAN+rVV10": 1.213, "r²SCAN": 1.003, "PBEsol": 0.931, "LDA": 1.069, "one-shot HSE06": 0.881}, {"member": "3 × (NH3 taken up) on each face", "note": "A film that we count as having left this phase is 0.33 J/m² lower in r²SCAN+rVV10. Any faces with which it leaves its phase are passed over, so its faces needn't be those that it has at other thicknesses. Some of its molecules are on no cation, and its levels depend on how those are turned, so they aren't compared.", "r²SCAN+rVV10": 0.49, "r²SCAN": 0.437, "PBEsol": 0.358, "LDA": 0.174, "one-shot HSE06": 0.47}], "agreement": {"margin": 0.02, "all methods": {"on_each_member's_sign": {"agree": 2, "disagree": 0}, "on_each_pair's_order": {"agree": 1, "disagree": 0}}, "r²SCAN against r²SCAN+rVV10": {"on_each_member's_sign": {"agree": 2, "disagree": 0}, "on_each_pair's_order": {"agree": 1, "disagree": 0}, "mean_difference": -0.132, "mean_absolute_difference_as_percent_of_the_mean_size": 15.4, "mean_absolute_difference_in_changes_between_members_as_percent_of_their_mean_size": 21.7}, "PBEsol against r²SCAN+rVV10": {"on_each_member's_sign": {"agree": 2, "disagree": 0}, "on_each_pair's_order": {"agree": 1, "disagree": 0}, "mean_difference": -0.207, "mean_absolute_difference_as_percent_of_the_mean_size": 24.3, "mean_absolute_difference_in_changes_between_members_as_percent_of_their_mean_size": 20.7}, "LDA against r²SCAN+rVV10": {"on_each_member's_sign": {"agree": 2, "disagree": 0}, "on_each_pair's_order": {"agree": 1, "disagree": 0}, "mean_difference": -0.23, "mean_absolute_difference_as_percent_of_the_mean_size": 27.0, "mean_absolute_difference_in_changes_between_members_as_percent_of_their_mean_size": 23.8}, "one-shot HSE06 against r²SCAN+rVV10": {"on_each_member's_sign": {"agree": 2, "disagree": 0}, "on_each_pair's_order": {"agree": 1, "disagree": 0}, "mean_difference": -0.176, "mean_absolute_difference_as_percent_of_the_mean_size": 20.7, "mean_absolute_difference_in_changes_between_members_as_percent_of_their_mean_size": 43.2}}}, {"quantity": "the film's energy over the compound's usual crystal, against free NH3 at 0 K, in meV per cation", "methods_and_checks": ["Single points, in VASP unless another code is named, on r²SCAN+rVV10 structures that the learned potential PET-MAD searched, at 0 K with static nuclei. One-shot HSE06 is HSE06's energy and levels on r²SCAN+rVV10's orbitals, without self-consistency. r²SCAN+rVV10's adsorption energies of water, with no vibrations, against 10 heats measured on oxides' powders: 39% off on average (our mark is 25%), and 10 are too large in size; the changes between them are 59% off (mark 50%), and 26 of 33 go the right way. This missed our marks. r²SCAN+rVV10's adsorption energies of water and ammonia, with no vibrations, against 6 from thermal desorption off single faces of TiO2 and MgO: 24% off on average (our mark is 25%), and 5 are too large in size; the changes between them are 40% off (mark 50%), and 6 of 6 go the right way. This met our marks. r²SCAN+rVV10's surface energies with water, against 7 measured on powders: 62% off on average (our mark is 25%), and 0 are too large in size; the changes between them are 92% off (mark 50%), and 13 of 17 go the right way. This missed our marks. A search with twice the effort, from another seed, found a lower form, by over 0.02 J/m², in 3 of 34 films with an ending or moved ions that keep their phase. The largest gain was 0.09 J/m², or 8% of their mean surface energy. The records give the forms so found, but a film with no such start may have missed as much."], "members": [{"member": "1 × (NH3 taken up) on each face", "note": "A film that we count as having left this phase is 0.13 J/m² lower in r²SCAN+rVV10. Any faces with which it leaves its phase are passed over, so its faces needn't be those that it has at other thicknesses.", "r²SCAN+rVV10": 441.9, "r²SCAN": 401.0, "PBEsol": 373.1, "LDA": 390.4, "one-shot HSE06": 377.9}, {"member": "3 × (NH3 taken up) on each face", "note": "A film that we count as having left this phase is 0.33 J/m² lower in r²SCAN+rVV10. Any faces with which it leaves its phase are passed over, so its faces needn't be those that it has at other thicknesses. Some of its molecules are on no cation, and its levels depend on how those are turned, so they aren't compared.", "r²SCAN+rVV10": 235.1, "r²SCAN": 239.2, "PBEsol": 208.9, "LDA": 134.4, "one-shot HSE06": 260.5}], "agreement": {"margin": 3.0, "all methods": {"on_each_member's_sign": {"agree": 2, "disagree": 0}, "on_each_pair's_order": {"agree": 1, "disagree": 0}}, "r²SCAN against r²SCAN+rVV10": {"on_each_member's_sign": {"agree": 2, "disagree": 0}, "on_each_pair's_order": {"agree": 1, "disagree": 0}, "mean_difference": -18.4, "mean_absolute_difference_as_percent_of_the_mean_size": 6.6, "mean_absolute_difference_in_changes_between_members_as_percent_of_their_mean_size": 21.8}, "PBEsol against r²SCAN+rVV10": {"on_each_member's_sign": {"agree": 2, "disagree": 0}, "on_each_pair's_order": {"agree": 1, "disagree": 0}, "mean_difference": -47.5, "mean_absolute_difference_as_percent_of_the_mean_size": 14.0, "mean_absolute_difference_in_changes_between_members_as_percent_of_their_mean_size": 20.6}, "LDA against r²SCAN+rVV10": {"on_each_member's_sign": {"agree": 2, "disagree": 0}, "on_each_pair's_order": {"agree": 1, "disagree": 0}, "mean_difference": -76.1, "mean_absolute_difference_as_percent_of_the_mean_size": 22.5, "mean_absolute_difference_in_changes_between_members_as_percent_of_their_mean_size": 23.8}, "one-shot HSE06 against r²SCAN+rVV10": {"on_each_member's_sign": {"agree": 2, "disagree": 0}, "on_each_pair's_order": {"agree": 1, "disagree": 0}, "mean_difference": -19.3, "mean_absolute_difference_as_percent_of_the_mean_size": 13.2, "mean_absolute_difference_in_changes_between_members_as_percent_of_their_mean_size": 43.2}}}, {"quantity": "the mean surface energy of its two faces, against free HF and H2O at 0 K, in J/m²", "methods_and_checks": ["Single points, in VASP unless another code is named, on r²SCAN+rVV10 structures that the learned potential PET-MAD searched, at 0 K with static nuclei. One-shot HSE06 is HSE06's energy and levels on r²SCAN+rVV10's orbitals, without self-consistency. It hasn't been checked against measurements. A search with twice the effort, from another seed, found a lower form, by over 0.02 J/m², in 3 of 34 films with an ending or moved ions that keep their phase. The largest gain was 0.09 J/m², or 8% of their mean surface energy. The records give the forms so found, but a film with no such start may have missed as much."], "members": [{"member": "1 × (O replaced by 2 F) on each face", "note": "A film that we count as having left this phase is 0.17 J/m² lower in r²SCAN+rVV10. Any faces with which it leaves its phase are passed over, so its faces needn't be those that it has at other thicknesses.", "r²SCAN+rVV10": 0.536, "r²SCAN": 0.292, "PBEsol": 0.302, "LDA": 0.485, "one-shot HSE06": 0.202, "HSE06": 0.201}, {"member": "2 × (O replaced by 2 F) on each face", "note": "A film that we count as having left this phase is 0.07 J/m² lower in r²SCAN+rVV10.", "r²SCAN+rVV10": -0.472, "r²SCAN": -0.687, "PBEsol": -0.549, "LDA": -0.479, "one-shot HSE06": -0.681}, {"member": "3 × (O replaced by 2 F) on each face", "note": "It narrowly fails our marks, and is counted as having left its phase, though it may only be a distorted form of that."}], "agreement": {"margin": 0.02, "all methods": {"on_each_member's_sign": {"agree": 2, "disagree": 0}, "on_each_pair's_order": {"agree": 1, "disagree": 0}}, "r²SCAN against r²SCAN+rVV10": {"on_each_member's_sign": {"agree": 2, "disagree": 0}, "on_each_pair's_order": {"agree": 1, "disagree": 0}, "mean_difference": -0.23, "mean_absolute_difference_as_percent_of_the_mean_size": 45.5, "mean_absolute_difference_in_changes_between_members_as_percent_of_their_mean_size": 2.9}, "PBEsol against r²SCAN+rVV10": {"on_each_member's_sign": {"agree": 2, "disagree": 0}, "on_each_pair's_order": {"agree": 1, "disagree": 0}, "mean_difference": -0.156, "mean_absolute_difference_as_percent_of_the_mean_size": 30.9, "mean_absolute_difference_in_changes_between_members_as_percent_of_their_mean_size": 15.6}, "LDA against r²SCAN+rVV10": {"on_each_member's_sign": {"agree": 2, "disagree": 0}, "on_each_pair's_order": {"agree": 1, "disagree": 0}, "mean_difference": -0.029, "mean_absolute_difference_as_percent_of_the_mean_size": 5.8, "mean_absolute_difference_in_changes_between_members_as_percent_of_their_mean_size": 4.4}, "one-shot HSE06 against r²SCAN+rVV10": {"on_each_member's_sign": {"agree": 2, "disagree": 0}, "on_each_pair's_order": {"agree": 1, "disagree": 0}, "mean_difference": -0.272, "mean_absolute_difference_as_percent_of_the_mean_size": 53.9, "mean_absolute_difference_in_changes_between_members_as_percent_of_their_mean_size": 12.4}}}, {"quantity": "the film's energy over the compound's usual crystal, against free HF and H2O at 0 K, in meV per cation", "methods_and_checks": ["Single points, in VASP unless another code is named, on r²SCAN+rVV10 structures that the learned potential PET-MAD searched, at 0 K with static nuclei. One-shot HSE06 is HSE06's energy and levels on r²SCAN+rVV10's orbitals, without self-consistency. It hasn't been checked against measurements. A search with twice the effort, from another seed, found a lower form, by over 0.02 J/m², in 3 of 34 films with an ending or moved ions that keep their phase. The largest gain was 0.09 J/m², or 8% of their mean surface energy. The records give the forms so found, but a film with no such start may have missed as much."], "members": [{"member": "1 × (O replaced by 2 F) on each face", "note": "A film that we count as having left this phase is 0.17 J/m² lower in r²SCAN+rVV10. Any faces with which it leaves its phase are passed over, so its faces needn't be those that it has at other thicknesses.", "r²SCAN+rVV10": 248.2, "r²SCAN": 197.7, "PBEsol": 193.0, "LDA": 223.5, "one-shot HSE06": 183.8, "HSE06": 182.4}, {"member": "2 × (O replaced by 2 F) on each face", "note": "A film that we count as having left this phase is 0.07 J/m² lower in r²SCAN+rVV10.", "r²SCAN+rVV10": -40.3, "r²SCAN": -82.6, "PBEsol": -50.5, "LDA": -52.5, "one-shot HSE06": -69.0}, {"member": "3 × (O replaced by 2 F) on each face", "note": "It narrowly fails our marks, and is counted as having left its phase, though it may only be a distorted form of that.", "r²SCAN+rVV10": -239.2, "r²SCAN": -268.6, "PBEsol": -204.1, "LDA": -254.1, "one-shot HSE06": -211.7}], "agreement": {"margin": 3.0, "all methods": {"on_each_member's_sign": {"agree": 3, "disagree": 0}, "on_each_pair's_order": {"agree": 3, "disagree": 0}}, "r²SCAN against r²SCAN+rVV10": {"on_each_member's_sign": {"agree": 3, "disagree": 0}, "on_each_pair's_order": {"agree": 3, "disagree": 0}, "mean_difference": -40.7, "mean_absolute_difference_as_percent_of_the_mean_size": 23.2, "mean_absolute_difference_in_changes_between_members_as_percent_of_their_mean_size": 4.3}, "PBEsol against r²SCAN+rVV10": {"on_each_member's_sign": {"agree": 3, "disagree": 0}, "on_each_pair's_order": {"agree": 3, "disagree": 0}, "mean_difference": -10.1, "mean_absolute_difference_as_percent_of_the_mean_size": 19.0, "mean_absolute_difference_in_changes_between_members_as_percent_of_their_mean_size": 18.5}, "LDA against r²SCAN+rVV10": {"on_each_member's_sign": {"agree": 3, "disagree": 0}, "on_each_pair's_order": {"agree": 3, "disagree": 0}, "mean_difference": -17.3, "mean_absolute_difference_as_percent_of_the_mean_size": 9.8, "mean_absolute_difference_in_changes_between_members_as_percent_of_their_mean_size": 2.6}, "one-shot HSE06 against r²SCAN+rVV10": {"on_each_member's_sign": {"agree": 3, "disagree": 0}, "on_each_pair's_order": {"agree": 3, "disagree": 0}, "mean_difference": -21.9, "mean_absolute_difference_as_percent_of_the_mean_size": 22.9, "mean_absolute_difference_in_changes_between_members_as_percent_of_their_mean_size": 18.9}}}, {"quantity": "the mean surface energy of its two faces, against free NH3 and H2O at 0 K, in J/m²", "methods_and_checks": ["Single points, in VASP unless another code is named, on r²SCAN+rVV10 structures that the learned potential PET-MAD searched, at 0 K with static nuclei. One-shot HSE06 is HSE06's energy and levels on r²SCAN+rVV10's orbitals, without self-consistency. It hasn't been checked against measurements. A search with twice the effort, from another seed, found a lower form, by over 0.02 J/m², in 3 of 34 films with an ending or moved ions that keep their phase. The largest gain was 0.09 J/m², or 8% of their mean surface energy. The records give the forms so found, but a film with no such start may have missed as much."], "members": [{"member": "1 × (O replaced by NH) on each face", "note": "A film that we count as having left this phase is 0.07 J/m² lower in r²SCAN+rVV10.", "r²SCAN+rVV10": 2.337, "r²SCAN": 2.096, "PBEsol": 1.918, "LDA": 2.184, "one-shot HSE06": 1.914, "HSE06": 1.912}, {"member": "3 × (O replaced by NH) on each face", "note": "A film that we count as having left this phase is 0.04 J/m² lower in r²SCAN+rVV10.", "r²SCAN+rVV10": 3.092, "r²SCAN": 2.88, "PBEsol": 2.626, "LDA": 2.882, "one-shot HSE06": 2.643, "HSE06": 2.641}, {"member": "1 × (3 O replaced by 2 N) on each face", "note": "A film that we count as having left this phase is 0.15 J/m² lower in r²SCAN+rVV10. Any faces with which it leaves its phase are passed over, so its faces needn't be those that it has at other thicknesses.", "r²SCAN+rVV10": 3.918, "r²SCAN": 3.625, "PBEsol": 3.319, "LDA": 3.729, "one-shot HSE06": 3.309, "HSE06": 3.309}], "agreement": {"margin": 0.02, "all methods": {"on_each_member's_sign": {"agree": 3, "disagree": 0}, "on_each_pair's_order": {"agree": 3, "disagree": 0}}, "r²SCAN against r²SCAN+rVV10": {"on_each_member's_sign": {"agree": 3, "disagree": 0}, "on_each_pair's_order": {"agree": 3, "disagree": 0}, "mean_difference": -0.249, "mean_absolute_difference_as_percent_of_the_mean_size": 8.0, "mean_absolute_difference_in_changes_between_members_as_percent_of_their_mean_size": 5.1}, "PBEsol against r²SCAN+rVV10": {"on_each_member's_sign": {"agree": 3, "disagree": 0}, "on_each_pair's_order": {"agree": 3, "disagree": 0}, "mean_difference": -0.495, "mean_absolute_difference_as_percent_of_the_mean_size": 15.9, "mean_absolute_difference_in_changes_between_members_as_percent_of_their_mean_size": 11.4}, "LDA against r²SCAN+rVV10": {"on_each_member's_sign": {"agree": 3, "disagree": 0}, "on_each_pair's_order": {"agree": 3, "disagree": 0}, "mean_difference": -0.184, "mean_absolute_difference_as_percent_of_the_mean_size": 5.9, "mean_absolute_difference_in_changes_between_members_as_percent_of_their_mean_size": 3.6}, "one-shot HSE06 against r²SCAN+rVV10": {"on_each_member's_sign": {"agree": 3, "disagree": 0}, "on_each_pair's_order": {"agree": 3, "disagree": 0}, "mean_difference": -0.494, "mean_absolute_difference_as_percent_of_the_mean_size": 15.8, "mean_absolute_difference_in_changes_between_members_as_percent_of_their_mean_size": 11.8}, "HSE06 against r²SCAN+rVV10": {"on_each_member's_sign": {"agree": 3, "disagree": 0}, "on_each_pair's_order": {"agree": 3, "disagree": 0}, "mean_difference": -0.495, "mean_absolute_difference_as_percent_of_the_mean_size": 15.9, "mean_absolute_difference_in_changes_between_members_as_percent_of_their_mean_size": 11.6}}}, {"quantity": "the film's energy over the compound's usual crystal, against free NH3 and H2O at 0 K, in meV per cation", "methods_and_checks": ["Single points, in VASP unless another code is named, on r²SCAN+rVV10 structures that the learned potential PET-MAD searched, at 0 K with static nuclei. One-shot HSE06 is HSE06's energy and levels on r²SCAN+rVV10's orbitals, without self-consistency. It hasn't been checked against measurements. A search with twice the effort, from another seed, found a lower form, by over 0.02 J/m², in 3 of 34 films with an ending or moved ions that keep their phase. The largest gain was 0.09 J/m², or 8% of their mean surface energy. The records give the forms so found, but a film with no such start may have missed as much."], "members": [{"member": "1 × (O replaced by NH) on each face", "note": "A film that we count as having left this phase is 0.07 J/m² lower in r²SCAN+rVV10.", "r²SCAN+rVV10": 763.6, "r²SCAN": 713.6, "PBEsol": 655.5, "LDA": 709.6, "one-shot HSE06": 673.5, "HSE06": 671.9}, {"member": "3 × (O replaced by NH) on each face", "note": "A film that we count as having left this phase is 0.04 J/m² lower in r²SCAN+rVV10.", "r²SCAN+rVV10": 979.5, "r²SCAN": 938.2, "PBEsol": 857.8, "LDA": 909.2, "one-shot HSE06": 882.0, "HSE06": 880.4}, {"member": "1 × (3 O replaced by 2 N) on each face", "note": "A film that we count as having left this phase is 0.15 J/m² lower in r²SCAN+rVV10. Any faces with which it leaves its phase are passed over, so its faces needn't be those that it has at other thicknesses.", "r²SCAN+rVV10": 1215.7, "r²SCAN": 1151.3, "PBEsol": 1056.3, "LDA": 1151.6, "one-shot HSE06": 1072.6, "HSE06": 1071.6}], "agreement": {"margin": 3.0, "all methods": {"on_each_member's_sign": {"agree": 3, "disagree": 0}, "on_each_pair's_order": {"agree": 3, "disagree": 0}}, "r²SCAN against r²SCAN+rVV10": {"on_each_member's_sign": {"agree": 3, "disagree": 0}, "on_each_pair's_order": {"agree": 3, "disagree": 0}, "mean_difference": -51.9, "mean_absolute_difference_as_percent_of_the_mean_size": 5.3, "mean_absolute_difference_in_changes_between_members_as_percent_of_their_mean_size": 5.1}, "PBEsol against r²SCAN+rVV10": {"on_each_member's_sign": {"agree": 3, "disagree": 0}, "on_each_pair's_order": {"agree": 3, "disagree": 0}, "mean_difference": -130.0, "mean_absolute_difference_as_percent_of_the_mean_size": 13.2, "mean_absolute_difference_in_changes_between_members_as_percent_of_their_mean_size": 11.3}, "LDA against r²SCAN+rVV10": {"on_each_member's_sign": {"agree": 3, "disagree": 0}, "on_each_pair's_order": {"agree": 3, "disagree": 0}, "mean_difference": -62.8, "mean_absolute_difference_as_percent_of_the_mean_size": 6.4, "mean_absolute_difference_in_changes_between_members_as_percent_of_their_mean_size": 3.6}, "one-shot HSE06 against r²SCAN+rVV10": {"on_each_member's_sign": {"agree": 3, "disagree": 0}, "on_each_pair's_order": {"agree": 3, "disagree": 0}, "mean_difference": -110.0, "mean_absolute_difference_as_percent_of_the_mean_size": 11.2, "mean_absolute_difference_in_changes_between_members_as_percent_of_their_mean_size": 11.7}, "HSE06 against r²SCAN+rVV10": {"on_each_member's_sign": {"agree": 3, "disagree": 0}, "on_each_pair's_order": {"agree": 3, "disagree": 0}, "mean_difference": -112.0, "mean_absolute_difference_as_percent_of_the_mean_size": 11.3, "mean_absolute_difference_in_changes_between_members_as_percent_of_their_mean_size": 11.6}}}, {"quantity": "the mean surface energy of its two faces, against free O2 at 0 K, in J/m²", "methods_and_checks": ["Single points, in VASP unless another code is named, on r²SCAN+rVV10 structures that the learned potential PET-MAD searched, at 0 K with static nuclei. One-shot HSE06 is HSE06's energy and levels on r²SCAN+rVV10's orbitals, without self-consistency. It hasn't been checked against measurements. A search with twice the effort, from another seed, found a lower form, by over 0.02 J/m², in 3 of 34 films with an ending or moved ions that keep their phase. The largest gain was 0.09 J/m², or 8% of their mean surface energy. The records give the forms so found, but a film with no such start may have missed as much."], "members": [{"member": "1 × (O added as a peroxide) on each face", "r²SCAN+rVV10": 1.701, "r²SCAN": 1.491, "PBEsol": 1.349, "LDA": 1.482, "one-shot HSE06": 1.43, "HSE06": 1.425}, {"member": "3 × (O added as a peroxide) on each face", "r²SCAN+rVV10": 2.252, "r²SCAN": 2.127, "PBEsol": 1.854, "LDA": 1.753, "one-shot HSE06": 2.178}], "agreement": {"margin": 0.02, "all methods": {"on_each_member's_sign": {"agree": 2, "disagree": 0}, "on_each_pair's_order": {"agree": 1, "disagree": 0}}, "r²SCAN against r²SCAN+rVV10": {"on_each_member's_sign": {"agree": 2, "disagree": 0}, "on_each_pair's_order": {"agree": 1, "disagree": 0}, "mean_difference": -0.167, "mean_absolute_difference_as_percent_of_the_mean_size": 8.5, "mean_absolute_difference_in_changes_between_members_as_percent_of_their_mean_size": 15.4}, "PBEsol against r²SCAN+rVV10": {"on_each_member's_sign": {"agree": 2, "disagree": 0}, "on_each_pair's_order": {"agree": 1, "disagree": 0}, "mean_difference": -0.375, "mean_absolute_difference_as_percent_of_the_mean_size": 19.0, "mean_absolute_difference_in_changes_between_members_as_percent_of_their_mean_size": 8.3}, "LDA against r²SCAN+rVV10": {"on_each_member's_sign": {"agree": 2, "disagree": 0}, "on_each_pair's_order": {"agree": 1, "disagree": 0}, "mean_difference": -0.359, "mean_absolute_difference_as_percent_of_the_mean_size": 18.2, "mean_absolute_difference_in_changes_between_members_as_percent_of_their_mean_size": 50.8}, "one-shot HSE06 against r²SCAN+rVV10": {"on_each_member's_sign": {"agree": 2, "disagree": 0}, "on_each_pair's_order": {"agree": 1, "disagree": 0}, "mean_difference": -0.172, "mean_absolute_difference_as_percent_of_the_mean_size": 8.7, "mean_absolute_difference_in_changes_between_members_as_percent_of_their_mean_size": 35.8}}}, {"quantity": "the film's energy over the compound's usual crystal, against free O2 at 0 K, in meV per cation", "methods_and_checks": ["Single points, in VASP unless another code is named, on r²SCAN+rVV10 structures that the learned potential PET-MAD searched, at 0 K with static nuclei. One-shot HSE06 is HSE06's energy and levels on r²SCAN+rVV10's orbitals, without self-consistency. It hasn't been checked against measurements. A search with twice the effort, from another seed, found a lower form, by over 0.02 J/m², in 3 of 34 films with an ending or moved ions that keep their phase. The largest gain was 0.09 J/m², or 8% of their mean surface energy. The records give the forms so found, but a film with no such start may have missed as much."], "members": [{"member": "1 × (O added as a peroxide) on each face", "r²SCAN+rVV10": 581.6, "r²SCAN": 540.6, "PBEsol": 492.6, "LDA": 508.7, "one-shot HSE06": 535.1, "HSE06": 532.4}, {"member": "3 × (O added as a peroxide) on each face", "r²SCAN+rVV10": 739.2, "r²SCAN": 722.7, "PBEsol": 637.1, "LDA": 586.1, "one-shot HSE06": 748.9}], "agreement": {"margin": 3.0, "all methods": {"on_each_member's_sign": {"agree": 2, "disagree": 0}, "on_each_pair's_order": {"agree": 1, "disagree": 0}}, "r²SCAN against r²SCAN+rVV10": {"on_each_member's_sign": {"agree": 2, "disagree": 0}, "on_each_pair's_order": {"agree": 1, "disagree": 0}, "mean_difference": -28.8, "mean_absolute_difference_as_percent_of_the_mean_size": 4.4, "mean_absolute_difference_in_changes_between_members_as_percent_of_their_mean_size": 15.5}, "PBEsol against r²SCAN+rVV10": {"on_each_member's_sign": {"agree": 2, "disagree": 0}, "on_each_pair's_order": {"agree": 1, "disagree": 0}, "mean_difference": -95.6, "mean_absolute_difference_as_percent_of_the_mean_size": 14.5, "mean_absolute_difference_in_changes_between_members_as_percent_of_their_mean_size": 8.3}, "LDA against r²SCAN+rVV10": {"on_each_member's_sign": {"agree": 2, "disagree": 0}, "on_each_pair's_order": {"agree": 1, "disagree": 0}, "mean_difference": -113.0, "mean_absolute_difference_as_percent_of_the_mean_size": 17.1, "mean_absolute_difference_in_changes_between_members_as_percent_of_their_mean_size": 50.9}, "one-shot HSE06 against r²SCAN+rVV10": {"on_each_member's_sign": {"agree": 2, "disagree": 0}, "on_each_pair's_order": {"agree": 1, "disagree": 0}, "mean_difference": -18.4, "mean_absolute_difference_as_percent_of_the_mean_size": 4.3, "mean_absolute_difference_in_changes_between_members_as_percent_of_their_mean_size": 35.7}}}]}